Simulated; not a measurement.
{"series": "Wet etching of Si(OH)–Si under the dimer of a nine-atom cage cut from Si(100) and capped with H, with 3 further water molecules", "what_changes": "the etchant", "about": "These values are gathered from the members' own records, and the series may have further members that aren't given here. A pair of members is compared in the methods that have both. The methods disagree on it if two put it in opposite orders, each by more than any stated margin, and it's otherwise too close to tell if one is within that margin. Signs are counted likewise. A percentage is null where the mean size is within the margin. Agreement between methods doesn't show that they're right.", "quantities": [{"quantity": "the free-energy barrier at 25 °C, in kJ/mol, as the largest rise from the separate reactants, their complex or an intermediate", "methods_and_checks": ["Each cluster is a free molecule, whose name gives the bond that breaks after a dash, or as atoms 1 and 2 of its SMILES, and one step's rate isn't a film's etch rate. The functionals' values are def2-TZVPD single points by PySCF 2.15.1, in SMD water unless another continuum is named, on B3LYP-D4's structures, which a learned potential proposed, and with B3LYP-D4's vibrations. Any CCSD(T) is Psi4 1.11's DLPNO, with MP2's correction to the basis limit and ωB97M-V's solvation. The separate reactants are the cluster alone, and the etchant with its waters, each at 1 mol/L but for water, which is pure. Every method's barrier is along the path whose top is the lowest found by ωB97M-V, though it may start from a minimum beside that path, and every method's highest free energy is on that same path, which needn't be the lowest by the other methods. These calculations missed their check against measurements. ωB97M-V's barriers are 13 kJ/mol (17%) off on average for molecules in water, and order 49 of 53 clearly different pairs rightly, but its differences are about as far off as the measured ones are large. Against films' etch rates it's 27 kJ/mol (30%) off for Si, Ge and their compounds, and 44 (54%) too low for metals' oxides. It orders only 24 of 35 clear pairs of films rightly, and wrongly makes nitride faster than silica in dilute HF, and Ge slower than Si in H₂O₂.", {"for": ["OH⁻"], "about": "Water's own path also runs in such a bath, so a barrier above water's doesn't mean that this etchant slows the step."}, {"for": ["H₂O₂, as an oxidant", "HO₂⁻, as an oxidant", "peracetic acid, as an oxidant"], "about": "In our oxidations by peroxides, ωB97M-V is on average 14 kJ/mol (about 12% of the barrier) above CCSD(T) at 100 highest saddles whose O–O is over 1.7 Å, by up to 49, but on average level with it at 292 shorter ones. So a barrier with a long O–O is probably too high, and its choice between two mechanisms with unlike O–O lengths is unreliable."}, {"for": ["H₂O₂, as an oxidant", "HO₂⁻, as an oxidant", "peracetic acid, as an oxidant"], "about": "The products' complex is the lowest oxidised form that was found, which may lie further steps beyond the last saddle."}], "members": [{"member": "water", "note": "Direct.", "ωB97M-V": 90.7, "PBE0-D3(BJ)": 90.3, "r²SCAN-D4": 87.9, "LC-ωPBE-D3(BJ)": 106.1, "ωB97M-V in C-PCM": 100.6}, {"member": "OH⁻", "note": "Associative.", "ωB97M-V": 51.8, "PBE0-D3(BJ)": 59.8, "r²SCAN-D4": 57.0, "LC-ωPBE-D3(BJ)": 54.3, "ωB97M-V in C-PCM": 53.0}, {"member": "HF", "note": "Associative.", "ωB97M-V": 72.8, "PBE0-D3(BJ)": 78.4, "r²SCAN-D4": 74.2, "LC-ωPBE-D3(BJ)": 93.8, "ωB97M-V in C-PCM": 85.7}, {"member": "F⁻", "note": "Associative.", "ωB97M-V": 48.7, "PBE0-D3(BJ)": 56.8, "r²SCAN-D4": 52.8, "LC-ωPBE-D3(BJ)": 75.2, "ωB97M-V in C-PCM": 41.8}, {"member": "HF₂⁻", "note": "Associative.", "ωB97M-V": 66.6, "PBE0-D3(BJ)": 69.3, "r²SCAN-D4": 63.2, "LC-ωPBE-D3(BJ)": 91.3, "ωB97M-V in C-PCM": 61.2}, {"member": "H₂O₂, as an oxidant", "note": "Oxidation in several steps.", "ωB97M-V": 90.1, "PBE0-D3(BJ)": 77.6, "r²SCAN-D4": 60.6, "LC-ωPBE-D3(BJ)": 104.6, "ωB97M-V in C-PCM": 97.7}, {"member": "HO₂⁻, as an oxidant", "note": "Oxidation in several steps.", "ωB97M-V": 30.9, "PBE0-D3(BJ)": 39.0, "r²SCAN-D4": 34.3, "LC-ωPBE-D3(BJ)": 58.1, "ωB97M-V in C-PCM": 30.1}, {"member": "peracetic acid, as an oxidant", "note": "Oxidation in several steps.", "ωB97M-V": 78.4, "PBE0-D3(BJ)": 72.5, "LC-ωPBE-D3(BJ)": 94.9, "ωB97M-V in C-PCM": 91.4}]}, {"quantity": "the path's highest free energy above the separate reactants at 25 °C, in kJ/mol", "methods_and_checks": ["Each cluster is a free molecule, whose name gives the bond that breaks after a dash, or as atoms 1 and 2 of its SMILES, and one step's rate isn't a film's etch rate. The functionals' values are def2-TZVPD single points by PySCF 2.15.1, in SMD water unless another continuum is named, on B3LYP-D4's structures, which a learned potential proposed, and with B3LYP-D4's vibrations. Any CCSD(T) is Psi4 1.11's DLPNO, with MP2's correction to the basis limit and ωB97M-V's solvation. The separate reactants are the cluster alone, and the etchant with its waters, each at 1 mol/L but for water, which is pure. Every method's barrier is along the path whose top is the lowest found by ωB97M-V, though it may start from a minimum beside that path, and every method's highest free energy is on that same path, which needn't be the lowest by the other methods. These calculations missed their check against measurements. ωB97M-V's barriers are 13 kJ/mol (17%) off on average for molecules in water, and order 49 of 53 clearly different pairs rightly, but its differences are about as far off as the measured ones are large. Against films' etch rates it's 27 kJ/mol (30%) off for Si, Ge and their compounds, and 44 (54%) too low for metals' oxides. It orders only 24 of 35 clear pairs of films rightly, and wrongly makes nitride faster than silica in dilute HF, and Ge slower than Si in H₂O₂.", {"for": ["OH⁻"], "about": "Water's own path also runs in such a bath, so a barrier above water's doesn't mean that this etchant slows the step."}, {"for": ["H₂O₂, as an oxidant", "HO₂⁻, as an oxidant", "peracetic acid, as an oxidant"], "about": "In our oxidations by peroxides, ωB97M-V is on average 14 kJ/mol (about 12% of the barrier) above CCSD(T) at 100 highest saddles whose O–O is over 1.7 Å, by up to 49, but on average level with it at 292 shorter ones. So a barrier with a long O–O is probably too high, and its choice between two mechanisms with unlike O–O lengths is unreliable."}, {"for": ["H₂O₂, as an oxidant", "HO₂⁻, as an oxidant", "peracetic acid, as an oxidant"], "about": "The products' complex is the lowest oxidised form that was found, which may lie further steps beyond the last saddle."}], "members": [{"member": "water", "ωB97M-V": 90.7, "PBE0-D3(BJ)": 90.3, "r²SCAN-D4": 87.9, "LC-ωPBE-D3(BJ)": 106.1, "ωB97M-V in C-PCM": 100.6}, {"member": "OH⁻", "ωB97M-V": 34.0, "PBE0-D3(BJ)": 40.2, "r²SCAN-D4": 33.9, "LC-ωPBE-D3(BJ)": 41.1, "ωB97M-V in C-PCM": 31.9}, {"member": "HF", "ωB97M-V": 72.8, "PBE0-D3(BJ)": 78.4, "r²SCAN-D4": 74.2, "LC-ωPBE-D3(BJ)": 93.8, "ωB97M-V in C-PCM": 85.7}, {"member": "F⁻", "ωB97M-V": 48.7, "PBE0-D3(BJ)": 56.8, "r²SCAN-D4": 52.8, "LC-ωPBE-D3(BJ)": 75.2, "ωB97M-V in C-PCM": 41.8}, {"member": "HF₂⁻", "ωB97M-V": 66.6, "PBE0-D3(BJ)": 69.3, "r²SCAN-D4": 63.2, "LC-ωPBE-D3(BJ)": 91.3, "ωB97M-V in C-PCM": 61.2}, {"member": "H₂O₂, as an oxidant", "ωB97M-V": 90.1, "PBE0-D3(BJ)": 77.6, "r²SCAN-D4": 60.6, "LC-ωPBE-D3(BJ)": 104.6, "ωB97M-V in C-PCM": 97.7}, {"member": "HO₂⁻, as an oxidant", "ωB97M-V": 26.1, "PBE0-D3(BJ)": 30.5, "r²SCAN-D4": 22.4, "LC-ωPBE-D3(BJ)": 56.3, "ωB97M-V in C-PCM": 19.7}, {"member": "peracetic acid, as an oxidant", "ωB97M-V": 78.4, "PBE0-D3(BJ)": 72.5, "LC-ωPBE-D3(BJ)": 94.9, "ωB97M-V in C-PCM": 91.4}]}, {"quantity": "the free energy of the whole reaction with the neutral reagent, between separate molecules with no explicit water at 25 °C, in kJ/mol", "methods_and_checks": ["Each cluster is a free molecule, whose name gives the bond that breaks after a dash, or as atoms 1 and 2 of its SMILES, and one step's rate isn't a film's etch rate. The functionals' values are def2-TZVPD single points by PySCF 2.15.1, in SMD water unless another continuum is named, on B3LYP-D4's structures, which a learned potential proposed, and with B3LYP-D4's vibrations. Any CCSD(T) is Psi4 1.11's DLPNO, with MP2's correction to the basis limit and ωB97M-V's solvation. The separate reactants are the cluster alone, and the etchant with its waters, each at 1 mol/L but for water, which is pure.", "Against eight measured equilibria, ωB97M-V's net reactions are 28 kJ/mol (109%) too favourable for the four in which HF replaces a borate's OH, and 6 (47%) off on average for the rest.", {"for": ["HF"], "about": "Against the NBS tables (Wagman et al., J. Phys. Chem. Ref. Data 11, Suppl. 2, 1982), ωB97M-V in SMD hydrates a lone HF 14 kJ/mol (43%) too weakly, and a water 4 kJ/mol (16%) too strongly, which by itself makes the side with HF too high."}], "members": [{"member": "water", "ωB97M-V": -75.4, "PBE0-D3(BJ)": -54.2, "r²SCAN-D4": -69.8, "LC-ωPBE-D3(BJ)": -62.3, "CCSD(T)": -65.6, "ωB97M-V in C-PCM": -79.2}, {"member": "HF", "ωB97M-V": -105.1, "PBE0-D3(BJ)": -81.9, "r²SCAN-D4": -100.0, "LC-ωPBE-D3(BJ)": -91.3, "CCSD(T)": -94.1, "ωB97M-V in C-PCM": -105.2}, {"member": "H₂O₂, as an oxidant", "ωB97M-V": -508.2, "PBE0-D3(BJ)": -481.7, "r²SCAN-D4": -497.2, "LC-ωPBE-D3(BJ)": -498.8, "CCSD(T)": -513.6, "ωB97M-V in C-PCM": -510.2}, {"member": "peracetic acid, as an oxidant", "ωB97M-V": -511.5, "PBE0-D3(BJ)": -482.7, "r²SCAN-D4": -491.1, "LC-ωPBE-D3(BJ)": -503.2, "CCSD(T)": -514.2, "ωB97M-V in C-PCM": -511.6}], "agreement": {"margin": 4.0, "all methods": {"on_each_member's_sign": {"agree": 4, "disagree": 0}, "on_each_pair's_order": {"agree": 5, "disagree": 1}}, "PBE0-D3(BJ) against ωB97M-V": {"on_each_member's_sign": {"agree": 4, "disagree": 0}, "on_each_pair's_order": {"agree": 5, "disagree": 0, "too_close_to_tell": 1}, "mean_difference": 24.9, "mean_absolute_difference_as_percent_of_the_mean_size": 8.3, "mean_absolute_difference_in_changes_between_members_as_percent_of_their_mean_size": 1.5}, "r²SCAN-D4 against ωB97M-V": {"on_each_member's_sign": {"agree": 4, "disagree": 0}, "on_each_pair's_order": {"agree": 5, "disagree": 0, "too_close_to_tell": 1}, "mean_difference": 10.5, "mean_absolute_difference_as_percent_of_the_mean_size": 3.5, "mean_absolute_difference_in_changes_between_members_as_percent_of_their_mean_size": 3.0}, "LC-ωPBE-D3(BJ) against ωB97M-V": {"on_each_member's_sign": {"agree": 4, "disagree": 0}, "on_each_pair's_order": {"agree": 5, "disagree": 0, "too_close_to_tell": 1}, "mean_difference": 11.1, "mean_absolute_difference_as_percent_of_the_mean_size": 3.7, "mean_absolute_difference_in_changes_between_members_as_percent_of_their_mean_size": 1.2}, "CCSD(T) against ωB97M-V": {"on_each_member's_sign": {"agree": 4, "disagree": 0}, "on_each_pair's_order": {"agree": 5, "disagree": 0, "too_close_to_tell": 1}, "mean_difference": 3.17, "mean_absolute_difference_as_percent_of_the_mean_size": 2.4, "mean_absolute_difference_in_changes_between_members_as_percent_of_their_mean_size": 3.6}, "ωB97M-V in C-PCM against ωB97M-V": {"on_each_member's_sign": {"agree": 4, "disagree": 0}, "on_each_pair's_order": {"agree": 5, "disagree": 0, "too_close_to_tell": 1}, "mean_difference": -1.5, "mean_absolute_difference_as_percent_of_the_mean_size": 0.5, "mean_absolute_difference_in_changes_between_members_as_percent_of_their_mean_size": 0.8}}}]}